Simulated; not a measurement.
{"formula": "NaHg2OsO4", "space_group": "I-4m2", "property": "Mössbauer parameters", "of": {"nucleus": "189Os"}, "method": {"name": "r²SCAN+rVV10", "program": "dft", "known_error": "These runs use the DFT code's usual PAW data, as the ground state did."}, "notes": ["The parameters are for atoms at rest. Velocities are for the γ ray of 36.2 keV. The coupling is eQVzz, for the ground level's tabulated quadrupole moment Q of +860 mb (Stone, IAEA, INDC(NDS)-0833, 2021).", "The hyperfine field rests on the calculated magnetic order, leaves out its orbital and dipolar parts, which can be as large, and isn't given as a value. It has hardly been tested at this nucleus, and may be several times off.", "The isomer shift is against a source of ¹⁸⁹Ir, from the density at the nucleus by a straight line that is fitted to the measured shifts of 5 sites. So few sites, none of them in an alloy, make the known error itself unsure, and three of them are complex ions, which we calculated in salts of our own choice. We haven't compared this nucleus's calculated couplings with measured ones.", "Spin–orbit coupling is left out, which can move the gradients at and beside Hg and Os. In our tests it moved some heavy elements' by next to nothing, and Bi's in Bi₂Se₃ by over half.", "The gradients are those of the magnetic state, whose order, uneven filling of the orbitals or slight distortion can give a site a gradient or an asymmetry that the structure's symmetry forbids.", "The gradient at Os depends on how its open d shell is filled, which spin–orbit coupling, left out here, can change. In our tests on four salts of Fe with nearly degenerate d orbitals, the splittings were mostly 1.6 to 3 times too large.", "The remaining notes are on the crystal's structure and ground state.", "Without a U, the gap in r²SCAN+rVV10 of a compound with moments on an open d shell can be several times too narrow.", "The magnetic orders were compared without spin–orbit coupling, which is strong on Os, and can change which is lowest.", "r²SCAN+rVV10 can choose the wrong magnetic order, or give one to a crystal that really has none."], "structure": {"cell": {"a": 6.73, "c": 7.916}, "sites": [["Na", "2a", 0, 0, 0], ["Hg", "2b", 0, 0, 0.5], ["Hg", "2c", 0, 0.5, 0.25], ["Os", "2d", 0, 0.5, 0.75], ["O", "8i", 0.296, 0, 0.1153]], "relaxed_in": "r²SCAN+rVV10", "starting_structure": "a calculated one from the Alexandria database"}, "values": {"sites": {"Os": {"isomer_shift_mm_per_s": -2.56, "quadrupole_coupling_mm_per_s": 14.98, "Vzz_1e21_V_per_m2": 21.0, "asymmetry": 0, "Vzz_axis": "along c", "contact_hyperfine_field_T": null}}}, "ground_state": {"method": "r²SCAN+rVV10", "program": "dft", "energy_above_hull_meV_per_atom": 168, "magnetic_order": "antiferromagnetic"}, "notes_on_the_results": {"notes": ["At Os the calculation gives a contact hyperfine field of size 34.3 T.", "By Löwdin's projections in the DFT code, Os's d orbitals hold 5.54 electrons, and dxy + dx²−y² − (dxz + dyz)/2 − dz² is +0.36, with z along the axis of Vzz. These counts move charge from anions to cations, so they compare only between sites with like neighbours, and to about 0.03 electron. A positive imbalance makes Vzz more positive, but uneven p orbitals, which aren't counted, often outweigh it."]}, "run_times": {"this_property": ["r²SCAN+rVV10 single point with electric field gradients (16 atoms, 256 k-points, spin-polarised): 1.8 min on 4 vCPUs (Intel Xeon).", "r²SCAN+rVV10 single point (16 atoms, 256 k-points, spin-polarised): 49 s on 16 vCPUs (Intel Xeon).", "Together these used 20 vCPU-minutes."]}}